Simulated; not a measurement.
{"formula": "CeS3", "space_group": "Cmcm", "property": "orbital make-up of the electronic states", "method": {"name": "r²SCAN+rVV10, with Löwdin's projections of the states", "program": "our DFT code", "known_error": "In our tests on 61 crystals, our DFT code and VASP agreed within 0.05 eV on a centre and 1 point on a share nine times in ten, but another choice of orbitals often changes a share by 10 to 60% of itself, and typically moves a centre by 0.1 eV, or by 0.3 for an early metal's d and 0.7 for a metal's p."}, "notes": ["Our DFT code projects the states on free atoms' orbitals, made orthogonal by Löwdin's method, and our own script averages over energy, so counts and shares are approximate.", "A shell's centre is the mean energy of the middle 80% of its filled states, over all its element's atoms, and its marks are the means around their 10% and 90% points. Its count includes its share of the bonds, so a formally empty shell has one too.", "Energies are from the valence-band top, and states are counted down to −12 eV, or −17 for Ce 5d and S 3p. A shell may have gaps between its marks, so its centre is a mean and needn't be a level. Weight in a distant band can pull a mark far out, and the centre too.", "The shares of the highest filled and the lowest empty state are means over any states that are degenerate with them. Those within 0.3 eV can differ, since a flatter band nearby can outweigh that state.", "The rest of the states lies in shells that aren't named, such as most elements' outer s, or in no orbital, as between the atoms. Most metals' empty p shells aren't projected on, so their neighbours' counts and shares take in part of that weight.", "The d shell of Ce is wide enough to take in part of the neighbours' states, so its weight in the filled states can be too high.", "These states are calculated without spin–orbit coupling, which would split Ce 4f.", "The remaining notes are on the crystal's structure and ground state.", "r²SCAN leaves the 4f electron of trivalent Ce at the Fermi level, which can make an insulator a metal. A partly filled 4f shell has several states in r²SCAN, and a calculation can end in one that is up to 0.1 eV per atom above the lowest."], "caution": "The crystal's structure or ground state is in some doubt; see the notes after the results.", "structure": {"cell": {"a": 5.424, "b": 18.162, "c": 4.043}, "sites": [["Ce", "4c", 0, 0.1748, 0.25], ["S", "4c", 0, 0.719, 0.25], ["S", "8g", 0.1894, 0.9149, 0.25]], "relaxed_in": "r²SCAN+rVV10", "starting_structure": "a calculated one from the Alexandria database"}, "values": {"filled_shells": {"Ce 5d": {"electrons_per_atom": 2.2, "centre_eV": null, "lower_mark_eV": null, "upper_mark_eV": -1.0}, "Ce 4f": {"electrons_per_atom": 1.0, "centre_eV": -1.19, "lower_mark_eV": -2.7, "upper_mark_eV": -0.3}, "S 3p": {"electrons_per_atom": 4.3, "centre_eV": -2.63, "lower_mark_eV": -4.7, "upper_mark_eV": -0.7}}, "shares_within_0.3_eV_of_the_valence_band_top_percent": {"S 3p": 69, "Ce 4f": 24, "Ce 5d": 5, "the rest": 2}, "shares_within_0.3_eV_of_the_conduction_band_bottom_percent": {"Ce 4f": 96, "S 3p": 2, "Ce 5d": 1}, "shares_of_the_highest_filled_state_percent": {"S 3p": 68, "Ce 4f": 27, "Ce 5d": 1, "the rest": 3}, "shares_of_the_lowest_empty_state_percent": {"Ce 4f": 97, "Ce 5d": 2, "S 3p": 1, "the rest": 1}}, "ground_state": {"method": "r²SCAN+rVV10", "program": "our DFT code", "energy_above_hull_meV_per_atom": 6, "magnetic_order": "none"}, "notes_on_the_results": {"notes": ["Part of Ce 5d lies far down, among the s bands, which pull its lower mark down to −12.0 eV, and can pull its centre too, which comes out at −3.85 eV, so neither is given as a value.", "The remaining notes are on the crystal's structure and ground state.", "The crystal lies 6 meV per atom above another structure of this formula, one built by analogy with a form of US₃, in space group P2_1/m.", "At its size, the gap in r²SCAN+rVV10 is typically 20 to 40% too narrow, by our tests, and can be under half the real one.", "Its Ce comes out tetravalent, with no moment, which is doubtful in a compound without N, O, F or Cl: in our tests Ce was trivalent in all 30 such compounds that had a gap and a measured structure, though most of their formulas ask for that. So the real crystal, if it exists, may have moments on Ce, and then a narrower gap or none, whatever the method's usual error."]}, "run_times": {"this_property": ["Our DFT code, r²SCAN+rVV10 single point with density of states (8 atoms, 252 k-points, 1,694-point k-mesh for the density of states): 23 s on 16 vCPUs (Intel Xeon)."]}}